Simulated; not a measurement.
{"formula": "LiCuU2O2Se2", "space_group": "P-4m2", "property": "relaxed structure and formation energy", "method": {"name": "r²SCAN", "program": "dft", "known_error": "On compounds of Pa to Cm in our tests, with or without rVV10, it missed over 50 measured formation enthalpies by 0.07 to 0.08 eV per atom and 147 volumes by 2.2% on average. Its competing phases and elements may have used any of our builds. Put on one zero, their energies agreed within 0.13 meV per atom in nine of ten, but about one magnetic run in fifty ended in another state."}, "notes": ["A learned potential took the relaxation's first steps, and DFT finished it. No distortion of lower symmetry was looked for, except any that an order of spins or orbitals brings, so the crystal may be unstable against one.", "The values with spin–orbit coupling rest on a further run, with no atom moved and the spins started along c. All the others leave it out. With Pa to Cm we haven't tested the coupling's effect on the formation energy against measurement, and it can differ much between functionals and between programs.", "The hull is built from a list of measured and predicted phases of these elements, in the same method. Most of those were relaxed by a learned potential and then loosely by DFT, which in a few left the potential's cell as it was.", "In our tests the cohesive energies of 22 transition metals missed by 0.4 eV per atom on average, and a compound carries its elements' errors in proportion.", "In our tests the cohesive energies of Th to Cm missed by up to 1 eV per atom.", "A label such as O1 counts that element's sites, in the structure's order.", "Our list of phases has no other structure of this formula, so none was compared.", "A partly filled 5f shell has several states in r²SCAN, and a calculation can end in one that is up to 0.1 eV per atom above the lowest, with another gap and another ranking of the magnetic orders.", "The moments on uranium are the spins alone, without the orbital moment, which opposes the spin and is usually as large or larger. The real moments on uranium, and their order, may be quite different, or they may vanish.", "Uranium has no stable isotope, so this crystal is radioactive.", "With spin–orbit coupling a gap in r²SCAN is usually too narrow, so it needn't be nearer the real one than the gap without.", "r²SCAN can choose the wrong magnetic order, or give one to a crystal that really has none."], "caution": "Some of these results are doubtful; see the notes after them.", "structure": {"cell": {"a": 3.971, "c": 8.787}, "sites": [["Li", "1a", 0, 0, 0], ["Cu", "1b", 0.5, 0.5, 0], ["U", "2g", 0, 0.5, 0.3553], ["O", "1c", 0.5, 0.5, 0.5], ["O", "1d", 0, 0, 0.5], ["Se", "2g", 0, 0.5, 0.8273]], "relaxed_in": "r²SCAN", "before_relaxation": {"source": "a calculated one from the Open Quantum Materials Database", "space_group": "P-4m2", "cell": {"a": 4.032, "c": 8.874}, "sites": [["Li", "1a", 0, 0, 0], ["Cu", "1b", 0.5, 0.5, 0], ["U", "2g", 0, 0.5, 0.356], ["O", "1c", 0.5, 0.5, 0.5], ["O", "1d", 0, 0, 0.5], ["Se", "2g", 0, 0.5, 0.8301]]}}, "values": {"formation_energy_eV_per_atom": -2.078, "energy_above_hull_meV_per_atom": 123, "cohesive_energy_eV_per_atom": 5.47, "band_gap_eV": 0.78, "gap_is_direct": false, "least_direct_gap_eV": 0.85, "density_g_per_cm3": 8.83, "volume_Å3_per_atom": 17.32, "magnetic_order": "antiferromagnetic", "kind_of_order_is_decided_in_this_method": true, "net_moment_μB_per_formula_unit": 0.0, "formation_energy_with_spin_orbit_eV_per_atom": -2.05, "band_gap_with_spin_orbit_eV": 0.64, "dimensions_of_bonding": 3, "is_polar": false, "nearest_neighbours_Å": {"U–O": 2.36, "Cu–Se": 2.5, "Li–Se": 2.5}, "neighbours": {"Li": "4 Se at 2.50 Å and 4 Cu at 2.81 Å [LiSe₄ tetrahedron, angles 105 to 112°]", "Cu": "4 Se at 2.50 Å and 4 Li at 2.81 Å [CuSe₄ tetrahedron, angles 105 to 112°]", "U": "4 O at 2.36 Å and 4 Se at 3.23 Å", "O1": "4 U at 2.36 Å", "O2": "4 U at 2.36 Å", "Se": "2 Li at 2.50 Å, 2 Cu at 2.50 Å and 4 U at 3.23 Å"}, "shortest_distances_of_other_pairs_Å": {"Li–U": 3.7, "Cu–U": 3.7, "U–U": 3.79, "Li–Li": 3.97, "Cu–Cu": 3.97}, "lowest_mixture_of_other_formulas": [{"formula": "U4O4Se3", "space_group": "Pbam", "share_of_atoms": 0.688, "formation_energy_eV_per_atom": -2.812, "structure_is_by_analogy": true}, {"formula": "Li2Se", "space_group": "Fm-3m", "share_of_atoms": 0.188, "formation_energy_eV_per_atom": -1.429, "structure_is_from": "the Materials Project"}, {"formula": "Cu", "share_of_atoms": 0.125}], "energy_above_that_mixture_meV_per_atom": 123}, "notes_on_the_results": {"notes": ["Through its 4 Se, Li shares edges with 4 Cu and 4 U, and corners with 4 Li (Li–Se–Li 105°) and 8 U. Through its 4 Se, Cu shares edges with 4 Li and 4 U, and corners with 4 Cu (Cu–Se–Cu 105°) and 8 U. Through its 4 O and 4 Se, U shares faces with 4 U, edges with 2 Li, 2 Cu and 4 U, and corners with 4 Li, 4 Cu and 4 U.", "The formation energy is relative to bcc Li, fcc Cu, α-U, O₂ molecules and trigonal Se.", "Its gap is called direct or indirect in the zone of the magnetic cell, which is 4 times as large as the crystal's primitive cell and folds its bands. r²SCAN puts the filled 5f levels of uranium too high and the empty ones too low, so the real gap may be much wider than r²SCAN's.", "Its band edges weren't searched for again with spin–orbit coupling, so its gap with that may be too wide."]}, "run_times": {"relaxation_and_ground_state": ["The learned potential PET-OMat, first guess at the structure, which DFT may not use (8 atoms): 9 s on 4 vCPUs (AMD EPYC).", "r²SCAN single point, 9 runs (spin-polarised): from 61 s (8 atoms, 72 k-points) to 3.5 min (8 atoms, 512 k-points) on 4 vCPUs (Intel Xeon), summing to 20 min.", "r²SCAN single point, 2 runs (spin-polarised): 73 s (32 atoms, 32 k-points, light settings) and 3.1 min (16 atoms, 192 k-points) on 16 vCPUs (Intel Xeon).", "r²SCAN relaxation (8 atoms, 128 k-points, spin-polarised, 8 steps): 5.3 min on 4 vCPUs (Intel Xeon).", "r²SCAN relaxation, 2 runs (spin-polarised, 5 steps): 3.6 min (16 atoms, 64 k-points) and 8.0 min (32 atoms, 36 k-points) on 16 vCPUs (Intel Xeon).", "r²SCAN single point (8 atoms, 128 k-points, light settings): 10 s on 4 vCPUs (Intel Xeon).", "r²SCAN single point, 3 runs (32 atoms, spin-polarised): from 36 s (32 k-points, light settings) to 4.3 min (96 k-points) on 16 vCPUs (Intel Xeon), summing to 6.8 min.", "r²SCAN single point with band energies, 3 runs (32 atoms, spin-polarised): from 59 s (36 k-points, bands at 10 k-points) to 2.4 min (96 k-points, bands at 42 k-points) on 16 vCPUs (Intel Xeon), summing to 5.6 min.", "r²SCAN+SOC single point with band energies (32 atoms, 36 k-points, bands at 10 k-points): 4.3 min on 16 vCPUs (Intel Xeon).", "Together these used 10 vCPU-hours."]}}